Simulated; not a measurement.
{"material": "amorphous Mg₀.₆Si₀.₄O₁.₀₂N₀.₂₅ on SiGe", "family": "amorphous insulators on silicon, germanium and other cubic channels", "design": {"channel": "SiGe", "host": "Mg", "guest": "Si", "share": 0.4, "nitrogen": 0.2}, "what": "one periodic stack of amorphous Mg₀.₆Si₀.₄O₁.₀₂N₀.₂₅ and SiGe(001), with two interfaces", "formula": "Mg39Ge44N20O77Si70", "method": "A stack is periodic, with two abrupt interfaces on SiGe(001), and has no native oxide, interlayer, hydrogen or fixed charge. The insulator has just enough extra anions to take the electrons of the faces' cut bonds. The channel is an unstrained, ordered cell of eight atoms, and not a random alloy. The insulator was melted and quenched between the faces by the learned potential PET-MAD, with every mass set to 25 u, under restraints that keep the channel whole, its back bonds free of anions, the anions apart and the film unpolarised. Then r²SCAN relaxed it for up to about eight steps at one k-point, with the channel's inner planes held, and lined up the two sides by the potentials at their atoms. The insulator's edges are medians over 6 cells of the glass alone, which PET-MAD quenched and r²SCAN relaxed. They are from PBE0 with 1/ε∞ of exact exchange, in one snapshot of PET-MAD's zero-point and 300 K vibrations. The channel's edges are HSE06's at r²SCAN's lattice, with the valence edge raised as spin–orbit coupling raises r²SCAN's. The code is our DFT code, but for the channel's lattice and spin–orbit shift and the glass's ε∞, which are VASP's.", "check_against_measurements": {"summary": "This method failed its check, against internal photoemission from one group on 12 channels and photoemission from seven groups on silicon. Between channels, a change in the insulator's conduction edge over the channel's valence edge was 0.68 eV off (root mean square), where 0.5 was allowed and predicting no change gives 0.70. A change of insulator was 0.69 eV off for electrons, against 0.64, and 0.87 for holes, against 0.92. Without silica, both were about twice as far off as predicting no change. Against internal photoemission, the conduction edges of insulators other than silica lay 0.5 eV too low on silicon, on average, and 0.5 eV too high on germanium. Barriers for holes were 0.7 eV too high on average, and Al₂O₃'s and HfO₂'s on silicon 0.9 to 2.3 eV too high. Nine of the alloy channels weren't compared, SiGe among them. The channel's gap, which the barrier for electrons subtracts, is unchecked, as are the density, the permittivity and the bonds.", "properties": {}}, "caveats": ["The potential feels no long-range field, and it sets where the ions near the interface end up, and so the interface's dipole. Melting eight pairs again in r²SCAN moved their mean barriers by up to 0.7 eV, and the standard errors leave that out.", "A stack has a gap if r²SCAN gives it over 0.3 eV at its one k-point. The others are averaged in, and the mean is unsound if they are the majority.", "By our own rule, a cell is partly crystallised if its cations' strongest Bragg peak is over half a perfect crystal's. Glassy ones have 0.15 to 0.4 of it, and some lie between.", "The hybrid's gaps of these glasses can miss those of real films by about 2 eV either way. Silica's is 9.9 eV against a measured 8.9 (Afanas'ev and Stesmans, 2000)."], "this_stack": {"electron_barrier_ev": null, "hole_barrier_ev": null, "r2scan_gap_at_one_k_point_ev": 0.025}, "mean_of_all_stacks": {"electron_barrier_ev": null, "hole_barrier_ev": null, "percent_with_a_gap": 30.0}, "partly_crystallised": false, "strongest_bragg_peak_of_the_cations": 0.208, "mean_atom_of_the_channel_faces": {"bonds_to_insulator_anions": 1.75, "bonds_to_insulator_cations": 0.188, "bonds_along_the_face": 0.25, "share_with_under_four_bonds": 0.0}, "largest_force_left_ev_angstrom": 0.031, "quench_ps": 14.4, "structure_from_learned_potential": {"lattice_angstrom": [[11.106, 0.0, 0.0], [0.0, 11.106, 0.0], [0.0, 0.0, 32.287]], "sites_fractional": [["Si", 0.0449, 0.0212, 0.4338], ["Ge", 0.2312, 0.2497, 0.4303], ["Si", 0.0171, 0.5388, 0.4315], ["Ge", 0.2379, 0.7447, 0.4367], ["Si", 0.5211, 0.0531, 0.4405], ["Ge", 0.7403, 0.2531, 0.4267], ["Si", 0.5499, 0.5439, 0.4381], ["Ge", 0.7112, 0.7151, 0.4349], ["Si", 0.1173, 0.3903, 0.3883], ["Ge", 0.3817, 0.1364, 0.3889], ["Si", 0.1306, 0.8784, 0.3872], ["Ge", 0.387, 0.629, 0.3938], ["Si", 0.619, 0.391, 0.3869], ["Ge", 0.8908, 0.1255, 0.3907], ["Si", 0.6147, 0.8833, 0.3963], ["Ge", 0.8739, 0.639, 0.388], ["Si", 0.0052, 0.2539, 0.3453], ["Ge", 0.2551, 0.005, 0.3452], ["Si", 0.0045, 0.7562, 0.3446], ["Ge", 0.2547, 0.5064, 0.3467], ["Si", 0.5052, 0.2562, 0.3444], ["Ge", 0.749, 0.0007, 0.3489], ["Si", 0.5043, 0.7557, 0.3477], ["Ge", 0.7526, 0.506, 0.3441], ["Si", 0.1223, 0.125, 0.301], ["Ge", 0.3778, 0.375, 0.301], ["Si", 0.1223, 0.625, 0.301], ["Ge", 0.3778, 0.875, 0.301], ["Si", 0.6223, 0.125, 0.301], ["Ge", 0.8778, 0.375, 0.301], ["Si", 0.6223, 0.625, 0.301], ["Ge", 0.8778, 0.875, 0.301], ["Si", 0.0027, 0.0, 0.258], ["Ge", 0.2472, 0.25, 0.258], ["Si", 0.0027, 0.5, 0.258], ["Ge", 0.2472, 0.75, 0.258], ["Si", 0.5027, 0.0, 0.258], ["Ge", 0.7472, 0.25, 0.258], ["Si", 0.5027, 0.5, 0.258], ["Ge", 0.7472, 0.75, 0.258], ["Si", 0.1223, 0.375, 0.215], ["Ge", 0.3778, 0.125, 0.215], ["Si", 0.1223, 0.875, 0.215], ["Ge", 0.3778, 0.625, 0.215], ["Si", 0.6223, 0.375, 0.215], ["Ge", 0.8778, 0.125, 0.215], ["Si", 0.6223, 0.875, 0.215], ["Ge", 0.8778, 0.625, 0.215], ["Si", 0.0027, 0.25, 0.172], ["Ge", 0.2472, 0.0, 0.172], ["Si", 0.0027, 0.75, 0.172], ["Ge", 0.2472, 0.5, 0.172], ["Si", 0.5027, 0.25, 0.172], ["Ge", 0.7472, 0.0, 0.172], ["Si", 0.5027, 0.75, 0.172], ["Ge", 0.7472, 0.5, 0.172], ["Si", 0.1223, 0.125, 0.129], ["Ge", 0.3778, 0.375, 0.129], ["Si", 0.1223, 0.625, 0.129], ["Ge", 0.3778, 0.875, 0.129], ["Si", 0.6223, 0.125, 0.129], ["Ge", 0.8778, 0.375, 0.129], ["Si", 0.6223, 0.625, 0.129], ["Ge", 0.8778, 0.875, 0.129], ["Si", 0.0069, 0.9969, 0.0876], ["Ge", 0.2503, 0.2433, 0.0859], ["Si", 0.004, 0.4984, 0.0848], ["Ge", 0.2528, 0.7423, 0.0841], ["Si", 0.5124, 0.9889, 0.087], ["Ge", 0.7504, 0.2476, 0.0847], ["Si", 0.5018, 0.4986, 0.0879], ["Ge", 0.7519, 0.7486, 0.0869], ["Si", 0.1176, 0.3631, 0.0432], ["Ge", 0.3866, 0.1082, 0.047], ["Si", 0.1175, 0.866, 0.0448], ["Ge", 0.3911, 0.6183, 0.0402], ["Si", 0.6146, 0.3716, 0.0453], ["Ge", 0.8887, 0.1218, 0.0443], ["Si", 0.6275, 0.8647, 0.0415], ["Ge", 0.8842, 0.6321, 0.0434], ["Si", 0.0373, 0.2044, 0.9976], ["Ge", 0.2544, 0.9833, 0.0041], ["Si", 0.9744, 0.783, 0.9974], ["Ge", 0.2678, 0.4675, 0.0025], ["Si", 0.4777, 0.253, 0.0041], ["Ge", 0.7724, 0.9854, 0.002], ["Si", 0.563, 0.6963, 0.9987], ["Ge", 0.725, 0.5227, 0.0089], ["O", 0.5554, 0.78, 0.5258], ["O", 0.4888, 0.4224, 0.9272], ["Si", 0.7007, 0.756, 0.5313], ["Mg", 0.8734, 0.3719, 0.7393], ["Mg", 0.34, 0.7699, 0.6092], ["Si", 0.504, 0.8934, 0.7301], ["O", 0.599, 0.881, 0.6298], ["O", 0.8779, 0.3109, 0.8002], ["O", 0.7714, 0.3244, 0.4731], ["O", 0.9195, 0.5374, 0.762], ["Mg", 0.7369, 0.2877, 0.531], ["Mg", 0.0274, 0.0962, 0.5116], ["O", 0.0077, 0.2259, 0.6161], ["Mg", 0.9806, 0.4009, 0.5212], ["O", 0.6426, 0.1319, 0.4438], ["O", 0.5106, 0.1007, 0.6441], ["Si", 0.84, 0.1586, 0.7954], ["O", 0.9305, 0.0358, 0.571], ["O", 0.711, 0.7283, 0.7632], ["Si", 0.3176, 0.6461, 0.8625], ["Mg", 0.7654, 0.5072, 0.489], ["O", 0.21, 0.6686, 0.5841], ["N", 0.831, 0.4484, 0.6841], ["Mg", 0.3709, 0.7869, 0.9306], ["Mg", 0.6393, 0.1843, 0.7298], ["Mg", 0.118, 0.8699, 0.5143], ["O", 0.8627, 0.8575, 0.8057], ["O", 0.8151, 0.441, 0.5426], ["Mg", 0.8602, 0.6778, 0.7979], ["N", 0.8714, 0.8788, 0.9783], ["O", 0.3859, 0.9739, 0.7188], ["O", 0.9469, 0.2325, 0.5363], ["Si", 0.9234, 0.9458, 0.8393], ["O", 0.1681, 0.0271, 0.5384], ["Mg", 0.7515, 0.9067, 0.7616], ["O", 0.3126, 0.2864, 0.4761], ["Si", 0.9469, 0.3962, 0.8356], ["O", 0.6339, 0.8744, 0.8592], ["N", 0.6912, 0.5332, 0.8985], ["O", 0.8792, 0.5309, 0.8409], ["O", 0.0614, 0.7157, 0.7739], ["O", 0.7241, 0.0785, 0.9595], ["O", 0.1632, 0.1176, 0.9913], ["Mg", 0.3608, 0.1074, 0.6799], ["Mg", 0.1843, 0.9203, 0.869], ["N", 0.7645, 0.7, 0.4879], ["O", 0.3668, 0.1617, 0.5528], ["O", 0.2802, 0.7324, 0.7449], ["O", 0.8807, 0.8832, 0.6279], ["Si", 0.5973, 0.6484, 0.7459], ["Mg", 0.11, 0.6091, 0.9268], ["Mg", 0.4301, 0.8645, 0.4994], ["O", 0.2337, 0.7251, 0.8948], ["N", 0.7108, 0.0917, 0.8144], ["O", 0.6899, 0.2928, 0.9195], ["Si", 0.3434, 0.426, 0.9166], ["Mg", 0.9312, 0.8065, 0.6786], ["O", 0.9473, 0.4882, 0.4708], ["O", 0.3604, 0.3341, 0.9945], ["Si", 0.6786, 0.4457, 0.6824], ["O", 0.2931, 0.2938, 0.9033], ["O", 0.5303, 0.7394, 0.9515], ["O", 0.367, 0.539, 0.698], ["N", 0.9579, 0.5614, 0.6188], ["O", 0.7899, 0.6907, 0.6668], ["O", 0.1175, 0.3298, 0.6749], ["Mg", 0.5511, 0.1894, 0.8281], ["Si", 0.0936, 0.1952, 0.658], ["O", 0.9494, 0.5323, 0.9165], ["Mg", 0.1505, 0.6307, 0.6455], ["O", 0.1206, 0.6318, 0.4462], ["O", 0.232, 0.8688, 0.8104], ["O", 0.1538, 0.0952, 0.8816], ["N", 0.0182, 0.6467, 0.693], ["Si", 0.6357, 0.1613, 0.9329], ["O", 0.3753, 0.9396, 0.6042], ["O", 0.5313, 0.6129, 0.7899], ["Si", 0.0357, 0.6007, 0.7418], ["O", 0.1495, 0.5036, 0.7498], ["O", 0.7731, 0.2207, 0.5898], ["Mg", 0.9717, 0.1449, 0.8916], ["Mg", 0.5076, 0.611, 0.5453], ["O", 0.4444, 0.7206, 0.8682], ["Mg", 0.2548, 0.3989, 0.7078], ["O", 0.5666, 0.3566, 0.8524], ["Mg", 0.9143, 0.8478, 0.916], ["N", 0.2504, 0.5063, 0.949], ["Si", 0.9085, 0.1776, 0.5811], ["N", 0.1351, 0.132, 0.4549], ["O", 0.9964, 0.9547, 0.4758], ["Mg", 0.0346, 0.6366, 0.5664], ["Si", 0.3579, 0.6851, 0.7049], ["O", 0.469, 0.6601, 0.6051], ["O", 0.6026, 0.0942, 0.8886], ["O", 0.6957, 0.6554, 0.5698], ["O", 0.0033, 0.8094, 0.5587], ["Si", 0.2071, 0.4773, 0.7979], ["O", 0.7799, 0.102, 0.6664], ["O", 0.818, 0.7218, 0.8898], ["Mg", 0.6628, 0.1997, 0.6365], ["Si", 0.2421, 0.5193, 0.5735], ["N", 0.0074, 0.2306, 0.9486], ["N", 0.4607, 0.0419, 0.4894], ["N", 0.1126, 0.4647, 0.5559], ["O", 0.0437, 0.7418, 0.9562], ["Si", 0.4976, 0.1259, 0.5339], ["O", 0.8696, 0.9382, 0.7136], ["O", 0.6275, 0.5203, 0.7237], ["O", 0.7726, 0.87, 0.5525], ["Mg", 0.6337, 0.7196, 0.8997], ["Si", 0.3807, 0.2531, 0.771], ["Mg", 0.5399, 0.774, 0.8201], ["O", 0.4952, 0.8908, 0.7807], ["Si", 0.7, 0.0065, 0.8608], ["O", 0.3722, 0.4901, 0.5528], ["Mg", 0.7298, 0.932, 0.6641], ["O", 0.6305, 0.3064, 0.6851], ["O", 0.5172, 0.1847, 0.9615], ["O", 0.3404, 0.5063, 0.8739], ["O", 0.0246, 0.8712, 0.8646], ["O", 0.6287, 0.9659, 0.7195], ["O", 0.8106, 0.4206, 0.982], ["N", 0.2416, 0.6213, 0.817], ["N", 0.3225, 0.3848, 0.7912], ["O", 0.2835, 0.7361, 0.6655], ["N", 0.3667, 0.143, 0.8075], ["O", 0.5314, 0.2763, 0.7707], ["Mg", 0.2551, 0.2131, 0.85], ["Si", 0.5133, 0.9859, 0.6113], ["Mg", 0.343, 0.9826, 0.7816], ["Mg", 0.2781, 0.117, 0.4999], ["O", 0.5684, 0.0416, 0.5682], ["Mg", 0.7887, 0.5216, 0.5921], ["O", 0.9555, 0.0791, 0.8147], ["Si", 0.8935, 0.5799, 0.6659], ["O", 0.6221, 0.5039, 0.6398], ["Mg", 0.0657, 0.4072, 0.6151], ["Mg", 0.4345, 0.3748, 0.5087], ["O", 0.2144, 0.1251, 0.6438], ["Si", 0.8768, 0.0851, 0.7033], ["Mg", 0.2594, 0.066, 0.587], ["Si", 0.8344, 0.5773, 0.8896], ["O", 0.5657, 0.2525, 0.5274], ["Si", 0.6099, 0.4065, 0.8977], ["Si", 0.8962, 0.8919, 0.5782], ["O", 0.091, 0.4164, 0.8238], ["O", 0.2519, 0.4804, 0.6248], ["N", 0.5511, 0.5094, 0.4881], ["Si", 0.2036, 0.7427, 0.7872], ["N", 0.8269, 0.1738, 0.7429], ["O", 0.0154, 0.1139, 0.6899], ["N", 0.2683, 0.8076, 0.4857], ["O", 0.3359, 0.2392, 0.7225], ["Mg", 0.4999, 0.4445, 0.8038], ["Mg", 0.4307, 0.5199, 0.6373], ["N", 0.5041, 0.741, 0.7143], ["Mg", 0.6291, 0.7007, 0.6268], ["O", 0.2993, 0.9263, 0.9561], ["Mg", 0.8944, 0.3662, 0.9344], ["Mg", 0.1873, 0.1839, 0.9332], ["N", 0.8412, 0.9983, 0.8813], ["O", 0.9317, 0.3126, 0.8753]]}, "structure_after_r2scan": {"lattice_angstrom": [[11.106, 0.0, 0.0], [0.0, 11.106, 0.0], [0.0, 0.0, 32.287]], "sites_fractional": [["Si", 0.04, 0.0156, 0.4327], ["Ge", 0.2238, 0.246, 0.4284], ["Si", 0.0116, 0.5344, 0.4296], ["Ge", 0.2338, 0.7402, 0.4354], ["Si", 0.514, 0.049, 0.4383], ["Ge", 0.7341, 0.2494, 0.4251], ["Si", 0.5501, 0.5431, 0.4362], ["Ge", 0.7053, 0.7109, 0.4336], ["Si", 0.1131, 0.3864, 0.3864], ["Ge", 0.3765, 0.1335, 0.3871], ["Si", 0.1273, 0.8763, 0.3851], ["Ge", 0.3834, 0.6247, 0.3908], ["Si", 0.6148, 0.3888, 0.3848], ["Ge", 0.8857, 0.1211, 0.389], ["Si", 0.6119, 0.8798, 0.3943], ["Ge", 0.8693, 0.637, 0.3862], ["Si", 0.0018, 0.2502, 0.3447], ["Ge", 0.252, 0.0025, 0.3442], ["Si", 0.0023, 0.7527, 0.344], ["Ge", 0.2504, 0.5028, 0.3458], ["Si", 0.5025, 0.2533, 0.3438], ["Ge", 0.7452, 0.9976, 0.3479], ["Si", 0.5025, 0.7539, 0.3466], ["Ge", 0.7497, 0.5034, 0.3432], ["Si", 0.1223, 0.125, 0.301], ["Ge", 0.3778, 0.375, 0.301], ["Si", 0.1223, 0.625, 0.301], ["Ge", 0.3778, 0.875, 0.301], ["Si", 0.6223, 0.125, 0.301], ["Ge", 0.8778, 0.375, 0.301], ["Si", 0.6223, 0.625, 0.301], ["Ge", 0.8778, 0.875, 0.301], ["Si", 0.0027, 0.0, 0.258], ["Ge", 0.2472, 0.25, 0.258], ["Si", 0.0027, 0.5, 0.258], ["Ge", 0.2472, 0.75, 0.258], ["Si", 0.5027, 0.0, 0.258], ["Ge", 0.7472, 0.25, 0.258], ["Si", 0.5027, 0.5, 0.258], ["Ge", 0.7472, 0.75, 0.258], ["Si", 0.1223, 0.375, 0.215], ["Ge", 0.3778, 0.125, 0.215], ["Si", 0.1223, 0.875, 0.215], ["Ge", 0.3778, 0.625, 0.215], ["Si", 0.6223, 0.375, 0.215], ["Ge", 0.8778, 0.125, 0.215], ["Si", 0.6223, 0.875, 0.215], ["Ge", 0.8778, 0.625, 0.215], ["Si", 0.0027, 0.25, 0.172], ["Ge", 0.2472, 0.0, 0.172], ["Si", 0.0027, 0.75, 0.172], ["Ge", 0.2472, 0.5, 0.172], ["Si", 0.5027, 0.25, 0.172], ["Ge", 0.7472, 0.0, 0.172], ["Si", 0.5027, 0.75, 0.172], ["Ge", 0.7472, 0.5, 0.172], ["Si", 0.1223, 0.125, 0.129], ["Ge", 0.3778, 0.375, 0.129], ["Si", 0.1223, 0.625, 0.129], ["Ge", 0.3778, 0.875, 0.129], ["Si", 0.6223, 0.125, 0.129], ["Ge", 0.8778, 0.375, 0.129], ["Si", 0.6223, 0.625, 0.129], ["Ge", 0.8778, 0.875, 0.129], ["Si", 0.0031, 0.9991, 0.0869], ["Ge", 0.2479, 0.2451, 0.0857], ["Si", 0.0025, 0.4997, 0.0842], ["Ge", 0.2503, 0.7437, 0.0841], ["Si", 0.51, 0.9911, 0.0864], ["Ge", 0.7483, 0.2496, 0.0847], ["Si", 0.5005, 0.4986, 0.0871], ["Ge", 0.7513, 0.7505, 0.0858], ["Si", 0.1166, 0.365, 0.0417], ["Ge", 0.3839, 0.1117, 0.0461], ["Si", 0.1137, 0.8662, 0.0443], ["Ge", 0.3887, 0.6216, 0.0392], ["Si", 0.6139, 0.372, 0.0441], ["Ge", 0.8851, 0.1255, 0.0429], ["Si", 0.6255, 0.8678, 0.04], ["Ge", 0.8823, 0.6323, 0.0414], ["Si", 0.0342, 0.2073, 0.9959], ["Ge", 0.2497, 0.9852, 0.0041], ["Si", 0.972, 0.7855, 0.9952], ["Ge", 0.2666, 0.4706, 0.0013], ["Si", 0.4746, 0.2561, 0.0028], ["Ge", 0.7692, 0.9883, 0.9998], ["Si", 0.5587, 0.7008, 0.9972], ["Ge", 0.7191, 0.524, 0.0062], ["O", 0.5485, 0.7725, 0.5217], ["O", 0.4784, 0.425, 0.9223], ["Si", 0.6932, 0.75, 0.529], ["Mg", 0.8631, 0.3687, 0.7365], ["Mg", 0.3311, 0.7623, 0.6053], ["Si", 0.4919, 0.8906, 0.7266], ["O", 0.5908, 0.8763, 0.6256], ["O", 0.8687, 0.3081, 0.7971], ["O", 0.7662, 0.3181, 0.4713], ["O", 0.9066, 0.5352, 0.7582], ["Mg", 0.7285, 0.2814, 0.5292], ["Mg", 0.0158, 0.0841, 0.5118], ["O", 0.0004, 0.2192, 0.6131], ["Mg", 0.9705, 0.3931, 0.5187], ["O", 0.6346, 0.1285, 0.4393], ["O", 0.4977, 0.095, 0.6391], ["Si", 0.8291, 0.1556, 0.7926], ["O", 0.9208, 0.0291, 0.568], ["O", 0.7049, 0.7265, 0.7551], ["Si", 0.3067, 0.6426, 0.8596], ["Mg", 0.7583, 0.5031, 0.4878], ["O", 0.2001, 0.6658, 0.5785], ["N", 0.8202, 0.4399, 0.6805], ["Mg", 0.3558, 0.7788, 0.9326], ["Mg", 0.6272, 0.1813, 0.7284], ["Mg", 0.1117, 0.8598, 0.5145], ["O", 0.8484, 0.854, 0.8024], ["O", 0.8065, 0.435, 0.5404], ["Mg", 0.8471, 0.6754, 0.7937], ["N", 0.8688, 0.8816, 0.9762], ["O", 0.3733, 0.9697, 0.7153], ["O", 0.9369, 0.2248, 0.534], ["Si", 0.9118, 0.942, 0.8357], ["O", 0.1615, 0.0197, 0.5359], ["Mg", 0.7382, 0.9058, 0.7588], ["O", 0.3064, 0.2822, 0.4733], ["Si", 0.9384, 0.3933, 0.8327], ["O", 0.622, 0.8729, 0.8559], ["N", 0.683, 0.5315, 0.8938], ["O", 0.8707, 0.5281, 0.8374], ["O", 0.0503, 0.7146, 0.7701], ["O", 0.7226, 0.0815, 0.9566], ["O", 0.1586, 0.1192, 0.9905], ["Mg", 0.3515, 0.105, 0.6775], ["Mg", 0.1741, 0.9124, 0.8657], ["N", 0.7604, 0.695, 0.4858], ["O", 0.3583, 0.1586, 0.5502], ["O", 0.2668, 0.7303, 0.7404], ["O", 0.8675, 0.8771, 0.6254], ["Si", 0.5882, 0.6474, 0.7405], ["Mg", 0.1021, 0.6076, 0.9243], ["Mg", 0.4206, 0.8646, 0.5009], ["O", 0.2259, 0.7273, 0.8914], ["N", 0.6991, 0.0902, 0.8117], ["O", 0.6791, 0.2922, 0.9154], ["Si", 0.3321, 0.4247, 0.9144], ["Mg", 0.9152, 0.7989, 0.6765], ["O", 0.94, 0.4831, 0.4681], ["O", 0.36, 0.3387, 0.9916], ["Si", 0.6682, 0.4384, 0.6786], ["O", 0.2834, 0.2904, 0.9022], ["O", 0.5225, 0.7387, 0.9496], ["O", 0.3532, 0.5373, 0.6938], ["N", 0.9497, 0.5509, 0.6157], ["O", 0.7787, 0.6797, 0.6615], ["O", 0.114, 0.3257, 0.6711], ["Mg", 0.5415, 0.1896, 0.8257], ["Si", 0.0856, 0.1908, 0.6557], ["O", 0.9439, 0.5315, 0.912], ["Mg", 0.1403, 0.624, 0.6426], ["O", 0.1162, 0.6281, 0.4417], ["O", 0.2225, 0.8668, 0.8062], ["O", 0.1447, 0.0876, 0.8799], ["N", 0.0067, 0.6408, 0.6895], ["Si", 0.6291, 0.1613, 0.9308], ["O", 0.369, 0.9306, 0.5967], ["O", 0.5259, 0.6128, 0.7851], ["Si", 0.0239, 0.598, 0.7387], ["O", 0.1371, 0.5019, 0.7469], ["O", 0.7629, 0.2143, 0.587], ["Mg", 0.9614, 0.1409, 0.8904], ["Mg", 0.5025, 0.6049, 0.5432], ["O", 0.4376, 0.7081, 0.8647], ["Mg", 0.2469, 0.3952, 0.7086], ["O", 0.5561, 0.3575, 0.8482], ["Mg", 0.9056, 0.8461, 0.9132], ["N", 0.2456, 0.5102, 0.9474], ["Si", 0.8988, 0.1712, 0.5793], ["N", 0.129, 0.1272, 0.4518], ["O", 0.9917, 0.9465, 0.4737], ["Mg", 0.0211, 0.628, 0.5639], ["Si", 0.3459, 0.6834, 0.7009], ["O", 0.4612, 0.6529, 0.602], ["O", 0.5936, 0.0915, 0.887], ["O", 0.6875, 0.6484, 0.5666], ["O", 0.9906, 0.8025, 0.5564], ["Si", 0.1973, 0.4763, 0.7949], ["O", 0.7727, 0.0989, 0.6624], ["O", 0.8089, 0.7205, 0.8872], ["Mg", 0.6525, 0.1955, 0.6344], ["Si", 0.2327, 0.5172, 0.5682], ["N", 0.0013, 0.2284, 0.9467], ["N", 0.4517, 0.0397, 0.4864], ["N", 0.1038, 0.4601, 0.551], ["O", 0.039, 0.7426, 0.9535], ["Si", 0.4888, 0.1231, 0.5312], ["O", 0.8565, 0.9353, 0.7103], ["O", 0.613, 0.5187, 0.7178], ["O", 0.762, 0.8661, 0.5494], ["Mg", 0.622, 0.715, 0.8968], ["Si", 0.3713, 0.2521, 0.7684], ["Mg", 0.5265, 0.7712, 0.8173], ["O", 0.4854, 0.8878, 0.7771], ["Si", 0.6892, 0.0044, 0.8584], ["O", 0.3617, 0.4907, 0.5459], ["Mg", 0.7175, 0.931, 0.6616], ["O", 0.6174, 0.3002, 0.6824], ["O", 0.5131, 0.1853, 0.9604], ["O", 0.3164, 0.5011, 0.871], ["O", 0.0136, 0.8669, 0.8604], ["O", 0.6155, 0.9654, 0.7156], ["O", 0.8007, 0.4269, 0.976], ["N", 0.232, 0.6207, 0.8134], ["N", 0.3142, 0.3885, 0.7843], ["O", 0.2724, 0.7335, 0.661], ["N", 0.3562, 0.143, 0.805], ["O", 0.5219, 0.2751, 0.7678], ["Mg", 0.2475, 0.2045, 0.8496], ["Si", 0.5045, 0.9799, 0.6069], ["Mg", 0.3329, 0.9824, 0.7784], ["Mg", 0.2684, 0.1146, 0.4982], ["O", 0.561, 0.036, 0.5639], ["Mg", 0.7757, 0.5112, 0.5909], ["O", 0.9444, 0.0733, 0.8101], ["Si", 0.8844, 0.5709, 0.6627], ["O", 0.6143, 0.4911, 0.6345], ["Mg", 0.0624, 0.4012, 0.6115], ["Mg", 0.4278, 0.3715, 0.5054], ["O", 0.2048, 0.1179, 0.641], ["Si", 0.8661, 0.0823, 0.7006], ["Mg", 0.2515, 0.0614, 0.5848], ["Si", 0.8259, 0.576, 0.8862], ["O", 0.5571, 0.2486, 0.5235], ["Si", 0.6003, 0.4061, 0.8937], ["Si", 0.8843, 0.8856, 0.5761], ["O", 0.0822, 0.4125, 0.8201], ["O", 0.2453, 0.4771, 0.6189], ["N", 0.5491, 0.5021, 0.4854], ["Si", 0.1928, 0.7407, 0.7833], ["N", 0.8149, 0.1701, 0.7399], ["O", 0.0055, 0.1111, 0.6874], ["N", 0.2619, 0.8027, 0.484], ["O", 0.3282, 0.234, 0.7197], ["Mg", 0.4921, 0.4442, 0.799], ["Mg", 0.421, 0.5134, 0.6346], ["N", 0.4923, 0.7393, 0.7095], ["Mg", 0.6213, 0.6953, 0.624], ["O", 0.2938, 0.9258, 0.9562], ["Mg", 0.8917, 0.3663, 0.9312], ["Mg", 0.1796, 0.1767, 0.9315], ["N", 0.8317, 0.9963, 0.8778], ["O", 0.9245, 0.3091, 0.8722]]}, "definitions": "The barrier for holes is the channel's valence edge less the insulator's, and that for electrons is the insulator's conduction edge less the channel's. By our own rule, the glass's valence edge passes over one filled level for every 20 anions, which in oxides usually puts it 0.2 to 0.7 eV under the highest, and with nitrogen can put it further. Its conduction edge passes over up to as many empty levels that are spread over fewer than ten atoms.", "notes_on_the_results": {"why_null": "Most of this design's stacks have no gap, so charge can cross their interfaces and pin the line-up. The mean barriers are left null, as are those of each stack with no gap."}, "run_times": ["r²SCAN and HSE06 on the channel's crystal in our DFT code (8 atoms): 40 s on 16 vCPUs (AMD EPYC).", "melt, quench and vibrations of the glass with PET-MAD, 6 runs (125 atoms): 2,626 to 3,524 s each on 4 vCPUs (AMD EPYC).", "r²SCAN relaxation of the glass in our DFT code, 6 runs (125 atoms): 134 to 455 s each on 16 vCPUs (AMD EPYC, Intel Xeon).", "levels of the glass in our DFT code, once with HSE06 and twice with dielectric-dependent PBE0, 6 runs (125 atoms): 234 to 472 s each on 16 vCPUs (AMD EPYC, Intel Xeon).", "melt and quench of the insulator on the channel with PET-MAD, 10 runs (250 atoms): 728 to 2,242 s each on 16 vCPUs (AMD EPYC, Intel Xeon).", "r²SCAN relaxation of the stack in our DFT code, 10 runs (250 atoms): 148 to 385 s each on 16 vCPUs (AMD EPYC, Intel Xeon)."]}